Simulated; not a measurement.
{"step": "As• + H₂O → As–OH + H", "site": "a dangling bond on As, backed by two Ga and one As", "place": "1.2 Å into the GaAs from interface 1, the upper As-terminated (001) face of GaAs under Al₂O₃", "stack": "Al₂O₃ on As-terminated GaAs(001)", "series": ["a molecule that passivates one dangling bond and frees an H atom (at H105, a dangling bond on As, backed by two Ga and one As) in a stack of Al₂O₃ on As-terminated GaAs(001), by the molecule", "the step X• + H₂O → X–OH + H (X is the site's own atom), at the dangling bonds in a stack of Al₂O₃ on As-terminated GaAs(001)"], "model": "The clean cell has 242 atoms and is 11.3 × 11.3 Å in the plane. It repeats 19 Å of GaAs and 12 Å of amorphous Al₂O₃, with no vacuum. The cell is a periodic stack of 19 Å of GaAs(001), at its own r²SCAN lattice in the plane, and 12 Å of amorphous Al₂O₃, of about 3.1 g/cm³. The channel's two faces have 12 As–Al and 4 As–H bonds, and 4 As–As between their own atoms. The film has just enough oxygen to close every shell. The learned potentials NEP89 and PET-MAD melted the film and cooled it over about 110 ps, with restraints that kept the faces' chosen bonds, the layers and a small dipole, and kept it from crystallising. It was chosen from several such quenches for a clean gap and a weak field in the channel, in r²SCAN. r²SCAN made and undid 24 defects in it, to let it settle, and relaxed its atoms and its period. A real interface has many local structures, and this is only one model. Its faces' As was allowed to bond to the film's metal but not to O, which sets a large dipole. Eight As atoms there are threefold. In HSE06 the film's bands, and probably its defects' levels with them, lie 1.0 eV lower against the channel than on a cation-terminated (001) face, and the barrier for electrons is 0.4 eV in place of 1.4. Measured barriers are nearer the latter.", "method": "Plane-wave PAW DFT in our DFT code, with waves that fade out about a cutoff of 510 eV and end at 561, the one k-point (¼, ¼, ¼) and 0.01 eV of Gaussian smearing. A model of springs sketched routes for this step, with its possible partners and the sides from which they meet. A learned potential followed those, and proposed 4 routes. The meta-GGA r²SCAN took a single point at each one's top, and relaxed the ends of each, with all atoms free in a fixed lattice. It ran a climbing-image nudged elastic band of five inner images on 2 of them, and the one with about the lowest top is given, with a preference for the named bonds and for low ends. The screened hybrid HSE06 then relaxed that route's ends and band again. The values in the double range-separated hybrid HISS and the long-range corrected hybrid LC-ωPBE are single points on HSE06's structures. The values in r²SCAN+rVV10 and the GGA RPBE are single points on r²SCAN's structures. The periodic images of each stage's fitted dipole are removed by this study's own model of layered dielectrics. Every functional's start, top and end were solved with a search for lower electronic states. This is one step at one site of one model, and another mechanism can be lower. The energies have no vibrations, tunnelling or temperature.", "known_errors": "Against 10 measured activation energies of H₂'s reaction with dangling bonds and of the H's loss, with zero-point terms, HSE06 was 0.35 eV off on average (16% of their size). That missed our marks, but beat predicting no change between like cases. The others' mean misses were: HISS 0.36 eV (17%), r²SCAN 0.39 eV (18%). At the Si and Ge of a channel, its barriers counted from H₂ in the gas were on average 0.33 eV too low (21%), and its energies to free an H atom 0.48 eV too high (18%). Some of the measured barriers count from H₂ dissolved in the oxide, which could move that first error by 0.1 eV (6%) either way. Those are all in Si, SiGe, SiC or SiO₂, and no other material's, passivant's or step's energy was checked. In 162 cases drawn at random, a wider search from another seed found a top over 0.1 eV lower in r²SCAN for 11, by up to 1.05 eV (65% of its barrier). In 124 cases, VASP's r²SCAN barrier on the same structures differed by 0.01 eV on average (0.9%). A site alone was relaxed once from the clean stack's structure, with no search for lower forms. ", "notes": ["In HSE06 and r²SCAN the H that is given off ends bonded to As102, and not as a free atom."], "conventions": "The reaction energy is the end's less the start's. Each is this route's own local minimum, with the reactants or the products side by side, and their lowest form can lie well under it. Atoms keep their numbers in the clean stack, but for added ones and the site's own H, which follow those, and z runs across the layers. Each near atom is given in one periodic image, so a bond may cross the cell's edge. An IAO charge is an atom's charge in our DFT code's intrinsic atomic orbitals.", "bonds_in_HSE06": {"broken": ["O243–H245"], "formed": ["As99–O243", "As102–H245"]}, "barrier_eV": {"HSE06": 0.99, "HISS": 1.05, "LC-ωPBE": 0.95, "r²SCAN": 0.86, "r²SCAN+rVV10": 0.87, "RPBE": 0.82}, "reverse_barrier_eV": {"HSE06": 1.03, "HISS": 1.16, "LC-ωPBE": 1.2, "r²SCAN": 0.97, "r²SCAN+rVV10": 0.95, "RPBE": 0.93}, "reaction_energy_eV": {"HSE06": -0.04, "HISS": -0.11, "LC-ωPBE": -0.25, "r²SCAN": -0.11, "r²SCAN+rVV10": -0.08, "RPBE": -0.11}, "eV over the neutral dangling bond alone and H₂O in the gas": {"start": {"HSE06": -0.24, "HISS": -0.43, "LC-ωPBE": -0.51}, "top": {"HSE06": 0.75, "HISS": 0.62, "LC-ωPBE": 0.44}, "end": {"HSE06": -0.29, "HISS": -0.54, "LC-ωPBE": -0.76}}, "agreement_of_the_functionals": {"spread_of_the_barrier": "0.23 eV, or 23% of HSE06's barrier", "all_give_the_reaction_energy_one_sign": true}, "paths": {"HSE06": {"distance_along_it_angstrom": [0.0, 0.92, 1.86, 2.55, 3.31, 3.96, 4.72], "uncorrected_energy_eV": [0.0, 0.05, 0.2, 0.99, 0.36, 0.03, -0.04], "lengths_angstrom": {"As99–O243": [2.69, 2.7, 2.64, 2.51, 2.33, 2.27, 2.24], "As102–H245": [2.56, 2.52, 2.3, 1.7, 1.52, 1.51, 1.51], "O243–H245": [0.97, 0.98, 0.99, 1.46, 2.31, 2.96, 3.41]}}, "r²SCAN": {"distance_along_it_angstrom": [0.0, 0.8, 1.54, 2.21, 2.92, 3.96, 4.32], "uncorrected_energy_eV": [0.0, 0.04, 0.18, 0.87, 0.32, -0.09, -0.1], "lengths_angstrom": {"As99–O243": [2.68, 2.68, 2.63, 2.5, 2.33, 2.25, 2.24], "As102–H245": [2.55, 2.42, 2.29, 1.7, 1.52, 1.51, 1.51], "O243–H245": [0.98, 0.98, 1.0, 1.46, 2.25, 3.23, 3.36]}}}, "hydrogen's_vibrations_in_r²SCAN": {"moving_atoms_with_all_others_held": ["H245"], "harmonic_modes_per_cm": {"start": [722, 1122, 3421], "top": ["944i", 871, 1216], "end": [544, 563, 2150]}, "zero_point_energy_to_add_eV": {"barrier": {"H": -0.197, "D": -0.139}, "reverse_barrier": {"H": -0.073, "D": -0.051}, "reaction_energy": {"H": -0.125, "D": -0.088}}}, "rates": {"about": "Estimates as (kT/h) exp(−barrier/kT), with any zero-point term above, and with no entropy or tunnelling. They are for atoms that already lie as at that end, so the supply of a reactant isn't in them. A barrier under 0.15 eV has none, nor has a path with no top between its ends, or an end that is held or that lies over a dip. The isotope ratio is from the harmonic partition functions of the modes above. An error of 0.1 eV is a factor of 18 at 125 °C, and of 6 at 400 °C.", "forward at 125 °C": {"log10_per_second": {"HSE06": 2.9, "HISS": 2.1, "LC-ωPBE": 3.4, "r²SCAN": 4.5, "r²SCAN+rVV10": 4.4, "RPBE": 5.0}, "spread_in_decades": 2.9, "rate_over_that_with_D_for_every_moving_H": 5.5}, "forward at 400 °C": {"log10_per_second": {"HSE06": 7.2, "HISS": 6.8, "LC-ωPBE": 7.5, "r²SCAN": 8.2, "r²SCAN+rVV10": 8.1, "RPBE": 8.5}, "spread_in_decades": 1.7, "rate_over_that_with_D_for_every_moving_H": 2.8}, "reverse at 125 °C": {"log10_per_second": {"HSE06": 0.8, "HISS": -0.8, "LC-ωPBE": -1.3, "r²SCAN": 1.6, "r²SCAN+rVV10": 1.8, "RPBE": 2.1}, "spread_in_decades": 3.4, "rate_over_that_with_D_for_every_moving_H": 2.2}, "reverse at 400 °C": {"log10_per_second": {"HSE06": 6.0, "HISS": 5.0, "LC-ωPBE": 4.7, "r²SCAN": 6.4, "r²SCAN+rVV10": 6.6, "RPBE": 6.7}, "spread_in_decades": 2.0, "rate_over_that_with_D_for_every_moving_H": 1.8}}, "electrons_in_HSE06": {"gap of GaAs, eV": 1.25, "start": {"iao_charges": {"O243": -0.65, "H244": 0.4, "H245": 0.4, "As99": 0.06}, "hirshfeld_spins": {"As99": 0.6}, "localised orbitals over the valence edge of GaAs": [{"eV": -0.33, "spin": "up", "filling": 1.0, "largest_shares": {"As99": 0.34, "As98": 0.09, "As84": 0.05}}, {"eV": 1.15, "spin": "down", "filling": 0.0, "largest_shares": {"As99": 0.45}}]}, "top": {"iao_charges": {"O243": -0.74, "H244": 0.39, "H245": 0.19, "As99": 0.11}, "hirshfeld_spins": {"As99": 0.56, "O243": 0.09}, "localised orbitals over the valence edge of GaAs": [{"eV": -0.26, "spin": "up", "filling": 1.0, "largest_shares": {"As99": 0.37, "As84": 0.08, "O243": 0.07, "As98": 0.06}}, {"eV": 1.2, "spin": "down", "filling": 0.0, "largest_shares": {"As99": 0.41, "Ga92": 0.07, "O243": 0.07}}]}, "end": {"iao_charges": {"O243": -0.81, "H244": 0.38, "H245": 0.01, "As99": 0.2}, "hirshfeld_spins": {"As99": 0.45, "O243": 0.13, "Ga92": 0.08}, "localised orbitals over the valence edge of GaAs": [{"eV": 0.18, "spin": "up", "filling": 1.0, "largest_shares": {"As99": 0.37, "O243": 0.11, "Ga92": 0.08, "As84": 0.07}}, {"eV": 1.44, "spin": "down", "filling": 0.0, "largest_shares": {"As99": 0.28, "Ga92": 0.09, "O243": 0.08, "As98": 0.07}}]}}, "ends_in_HSE06": {"start": [{"atom": "O243", "bonds_angstrom": {"H245": 0.972, "H244": 1.004, "Al210": 1.87}, "bond_angles_degrees": [105.3, 106.2, 112.3]}, {"atom": "H244", "bonds_angstrom": {"O243": 1.004}}, {"atom": "H245", "bonds_angstrom": {"O243": 0.972}}, {"atom": "As99", "bonds_angstrom": {"As98": 2.437, "Ga92": 2.474, "Ga91": 2.525}, "bond_angles_degrees": [112.3, 117.7, 120.4]}], "end": [{"atom": "O243", "bonds_angstrom": {"H244": 0.966, "Al210": 1.761, "As99": 2.243}, "bond_angles_degrees": [112.1, 117.9, 129.9]}, {"atom": "H244", "bonds_angstrom": {"O243": 0.966}}, {"atom": "H245", "bonds_angstrom": {"As102": 1.512}}, {"atom": "As99", "bonds_angstrom": {"O243": 2.243, "Ga91": 2.471, "As98": 2.489, "Ga92": 2.497}, "bond_angles_degrees": [89.1, 101.0, 108.1, 108.4, 115.8, 130.3]}]}, "near_atoms_in_HSE06_angstrom": {"start": {"H245": [0.02, 1.03, 0.3], "O243": [0.62, 1.74, 0.6], "As102": [-1.23, -0.85, -0.89], "H244": [0.03, 2.55, 0.72], "O212": [0.18, 0.03, 2.4], "O168": [-1.79, 1.58, 1.38], "Ga91": [-0.09, 0.56, -2.54], "Al210": [1.37, 1.39, 2.27], "Al213": [-2.77, 0.66, 0.23], "Al152": [-1.6, 0.2, 2.61], "As99": [2.05, 1.57, -1.67], "Al135": [1.41, -1.27, 2.61], "O176": [0.14, -2.6, 2.26], "O139": [2.69, 0.16, 2.37], "As98": [3.7, -0.13, -1.08], "O238": [2.18, 3.05, 1.93], "O133": [-0.53, 3.78, 1.58], "Ga94": [-2.8, -2.07, -2.32], "Al230": [-1.9, 2.89, 2.6], "As81": [1.35, -0.75, -4.0], "As97": [1.86, -3.89, -1.02], "O220": [1.21, 1.83, 4.07], "Al206": [1.14, 4.58, 2.06], "Ga92": [2.89, 3.71, -2.59], "Al140": [-1.39, 5.32, 1.04], "As84": [4.34, 2.32, -3.99]}, "top, those over 0.1 Å from the start": {"H245": [0.0, 0.0, 0.0], "O243": [0.73, 1.16, 0.49], "As102": [-1.21, -0.57, -1.05], "H244": [-0.02, 1.76, 0.42], "O212": [0.15, -0.05, 2.57], "Ga91": [0.01, 0.8, -2.66], "Al210": [1.33, 1.29, 2.2], "As99": [2.06, 1.74, -1.57], "O238": [2.12, 2.97, 1.86], "Al206": [1.07, 4.49, 2.03], "Ga92": [2.94, 3.79, -2.62]}, "end, those over 0.1 Å from the start": {"H245": [-0.61, -1.47, -0.32], "O243": [0.83, 1.5, 0.53], "As102": [-1.46, -0.61, -1.23], "H244": [-0.13, 1.55, 0.46], "Ga91": [0.1, 0.75, -2.61], "Al213": [-2.82, 0.74, 0.3], "As99": [2.03, 1.67, -1.37], "Ga94": [-2.92, -2.17, -2.47]}}, "other_routes_in_r²SCAN": ["Its top lies 1.05 eV under the given one's, and in it As99–O243 doesn't change as named."], "run_times": ["r²SCAN relaxation in our DFT code (242 atoms): 146 s on 16 vCPUs (AMD EPYC).", "r²SCAN single point with a search for lower states in our DFT code, 5 runs (241 to 244 atoms): 100 to 233 s each on 32 vCPUs (AMD EPYC).", "sketches of the reaction's routes from a model of springs: 5 s on 2 vCPUs (AMD EPYC).", "searches for saddles and their ends with a learned potential, and not DFT (244 atoms): 165 s on one shared H100.", "r²SCAN single point in our DFT code, 4 runs (244 atoms): 226 to 379 s each on 16 vCPUs (AMD EPYC 9755, Intel Xeon 6975P-C, Intel Xeon Platinum 8488C).", "r²SCAN relaxation of a reaction's end in our DFT code, 9 runs (241 to 244 atoms): 261 to 976 s each on 16 vCPUs (AMD EPYC, Intel Xeon, Intel Xeon 6975P-C).", "r²SCAN elastic band in our DFT code, 2 runs (244 atoms): 1,218 to 3,662 s each on 32 vCPUs (AMD EPYC, Intel Xeon).", "HSE06 relaxation in our DFT code (242 atoms): 32 s on one H200.", "HSE06 single point with a search for lower states in our DFT code (242 atoms): 48 s on one H200.", "HSE06 relaxation of a reaction's end in our DFT code, 3 runs (241 to 244 atoms): 571 to 1,458 s each on 32 vCPUs (AMD EPYC, Intel Xeon).", "HSE06 elastic band in our DFT code (244 atoms): 260 s on one H100.", "HSE06 single point with a search for lower states in our DFT code, 4 runs (241 to 244 atoms): 48 to 53 s each on one H100.", "HISS single point with a search for lower states in our DFT code, 4 runs (241 to 244 atoms): 62 to 65 s each on one H100.", "HISS single point with a search for lower states in our DFT code (242 atoms): 74 s on one H200.", "RPBE single point with a search for lower states in our DFT code, 5 runs (241 to 244 atoms): 111 to 243 s each on 32 vCPUs (AMD EPYC, Intel Xeon).", "r²SCAN+rVV10 single point with a search for lower states in our DFT code, 5 runs (241 to 244 atoms): 139 to 792 s each on 32 vCPUs (AMD EPYC, Intel Xeon).", "LC-ωPBE single point with a search for lower states in our DFT code, 4 runs (241 to 244 atoms): 104 to 118 s each on one H100.", "LC-ωPBE single point with a search for lower states in our DFT code (242 atoms): 105 s on one H200.", "r²SCAN displacements of hydrogen in our DFT code, 3 runs (244 atoms): 518 to 865 s each on 16 vCPUs (AMD EPYC, Intel Xeon)."]}